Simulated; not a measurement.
{"formula": "HfZr14Nb", "space_group": "Amm2", "property": "plasma frequency and Fermi velocity", "method": {"name": "r²SCAN", "program": "The DFT code and BoltzTraP2 26.3.1", "known_error": "In our tests on 28 metals, its plasma frequencies missed the measured ones by 13% in the median and were mostly too high, most of all in the magnets Fe and FeSn, at 1.7 and 2.6 times the measured."}, "notes": ["BoltzTraP2 interpolated the bands from 666 irreducible k-points. The sums over the Fermi surface are at 300 K, without spin–orbit coupling. The plasma frequency is Drude's, unscreened. All electrons are taken to have one mean free path λ, which isn't calculated. Correlations that make electrons heavier are left out."], "caution": "The crystal's structure or ground state is in some doubt; see the notes after the results.", "values": {"plasma_frequency_eV": 3.69, "rms_fermi_velocity_1e5_m_per_s": 3.5, "resistivity_times_mean_free_path_1e-16_ohm_m2": 14.4, "lowest_plasma_frequency_eV": 3.46, "highest_plasma_frequency_eV": 3.8, "resistivity_times_mean_free_path_along_best_axis_1e-16_ohm_m2": 13.9, "resistivity_times_mean_free_path_along_worst_axis_1e-16_ohm_m2": 14.8}, "structure": {"cell": {"a": 10.288, "b": 6.437, "c": 11.15}, "sites": [["Hf", "2a", 0, 0, 0], ["Zr", "2b", 0.5, 0, 0.0023], ["Zr", "2b", 0.5, 0, 0.5019], ["Zr", "4c", 0.2499, 0, 0.8358], ["Zr", "4c", 0.2465, 0, 0.3372], ["Zr", "4d", 0, 0.2526, 0.2526], ["Zr", "4e", 0.5, 0.2502, 0.7509], ["Zr", "8f", 0.2454, 0.247, 0.5839], ["Nb", "2a", 0, 0, 0.5005]], "relaxed_in": "r²SCAN", "starting_structure": "a calculated one from the Alexandria database"}, "ground_state": {"method": "r²SCAN", "program": "dft", "energy_above_hull_meV_per_atom": 60, "magnetic_order": "none"}, "notes_on_the_results": {"notes": ["The plasma frequency is 3.80 eV along c, 3.79 along b and 3.46 along a, with a root mean square of 3.69. On their own k-mesh, these sums have 0.98 states per eV and atom at the Fermi level.", "The resistivity times λ is 13.9 × 10⁻¹⁶ Ω m² along a, 14.7 along c and 14.8 along b, with a harmonic mean of 14.4.", "The remaining notes are on the crystal's structure and ground state.", "The crystal's relaxation moved far from the starting structure."]}, "run_times": {"this_property": ["r²SCAN single point with band energies, 7 runs (16 atoms, 120 k-points): from 27 s (bands at 46 k-points) to 1.8 min (bands at 666 k-points) on 16 vCPUs, summing to 7.6 min.", "BoltzTraP2, band interpolation and Boltzmann transport, 4 runs (16 atoms, 19 bands): from 3 s (46 irreducible k-points) to 6 s (666 irreducible k-points) on 4 vCPUs (AMD EPYC), summing to 18 s.", "Together these used 2.0 vCPU-hours."]}}